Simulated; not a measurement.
{"formula": "C11H8Cl2N2OZn", "space_group": "C2/c", "property": "orbital make-up of the electronic states", "method": {"name": "r²SCAN+rVV10, with Löwdin's projections of the states", "program": "our DFT code", "known_error": "In our tests on 61 crystals, our DFT code and VASP agreed within 0.05 eV on a centre and 1 point on a share nine times in ten, but another choice of orbitals often changes a share by 10 to 60% of itself, and typically moves a centre by 0.1 eV, or by 0.3 for an early metal's d and 0.7 for a metal's p."}, "notes": ["Our DFT code projects the states on free atoms' orbitals, made orthogonal by Löwdin's method, and our own script averages over energy, so counts and shares are approximate.", "A shell's centre is the mean energy of the middle 80% of its filled states, over all its element's atoms, and its marks are the means around their 10% and 90% points. Its count includes its share of the bonds, so a formally empty shell has one too.", "In our tests against measurement (in arXiv:1505.05245 and arXiv:2007.11150), r²SCAN put the d states of Zn and Cd 1.6 to 3.2 eV too high.", "Energies are from the valence-band top, and states are counted down to −12 eV, or −17 for Zn 3d. A shell may have gaps between its marks, so its centre is a mean and needn't be a level. Weight in a distant band can pull a mark far out, and the centre too.", "The shares of the highest filled and the lowest empty state are means over any states that are degenerate with them. Those within 0.3 eV can differ, since a flatter band nearby can outweigh that state.", "The rest of the states lies in shells that aren't named, such as most elements' outer s, or in no orbital, as between the atoms. Most metals' empty p shells aren't projected on, so their neighbours' counts and shares take in part of that weight.", "The remaining notes are on the crystal's structure and ground state.", "The gap in r²SCAN+rVV10 is typically 20 to 30% too narrow, by our tests."], "caution": "Some of these results are doubtful; see the notes after them.", "structure": {"cell": {"a": 9.552, "b": 15.36, "c": 7.836, "beta": 92.56}, "sites": [["N", "8f", 0.1002, 0.2081, 0.1022], ["H", "8f", 0.067, 0.2016, 0.5738], ["H", "8f", 0.1172, 0.4222, 0.8694], ["H", "8f", 0.2288, 0.2955, 0.7283], ["H", "8f", 0.2524, 0.0069, 0.884], ["Zn", "4e", 0, 0.296, 0.25], ["C", "4e", 0, 0.9473, 0.25], ["C", "8f", 0.0332, 0.1729, 0.965], ["C", "8f", 0.0849, 0.1002, 0.8836], ["C", "8f", 0.212, 0.0645, 0.9442], ["C", "8f", 0.2227, 0.1741, 0.159], ["C", "8f", 0.2169, 0.3969, 0.9182], ["O", "4e", 0, 0.0266, 0.25], ["Cl", "8f", 0.1498, 0.3658, 0.4244]], "relaxed_in": "r²SCAN+rVV10", "starting_structure": "a measured one from the Crystallography Open Database"}, "values": {"filled_shells": {"N 2p": {"electrons_per_atom": 3.7, "centre_eV": -4.55, "lower_mark_eV": -10.0, "upper_mark_eV": -1.1}, "H 1s": {"electrons_per_atom": 0.7, "centre_eV": -5.74, "lower_mark_eV": -10.0, "upper_mark_eV": -3.0}, "Zn 3d": {"electrons_per_atom": 10.0, "centre_eV": -4.73, "lower_mark_eV": -5.4, "upper_mark_eV": -2.9}, "C 2p": {"electrons_per_atom": 2.7, "centre_eV": -4.94, "lower_mark_eV": -9.9, "upper_mark_eV": -1.1}, "O 2p": {"electrons_per_atom": 4.6, "centre_eV": -3.02, "lower_mark_eV": -6.3, "upper_mark_eV": -0.2}, "Cl 3p": {"electrons_per_atom": 5.7, "centre_eV": -1.03, "lower_mark_eV": -3.0, "upper_mark_eV": -0.5}}, "shares_within_0.3_eV_of_the_valence_band_top_percent": {"O 2p": 56, "C 2p": 25, "Cl 3p": 7, "N 2p": 6, "Zn 3d": 1, "H 1s": 1, "the rest": 4}, "shares_within_0.3_eV_of_the_conduction_band_bottom_percent": {"C 2p": 74, "O 2p": 18, "N 2p": 3, "the rest": 4}, "shares_of_the_highest_filled_state_percent": {"O 2p": 50, "C 2p": 26, "Cl 3p": 9, "N 2p": 8, "Zn 3d": 2, "H 1s": 1, "the rest": 4}, "shares_of_the_lowest_empty_state_percent": {"C 2p": 74, "O 2p": 19, "N 2p": 3, "the rest": 4}}, "ground_state": {"method": "r²SCAN+rVV10", "program": "our DFT code", "energy_above_hull_meV_per_atom": 247, "magnetic_order": "none"}, "notes_on_the_results": {"notes": ["What a shell has below the lowest energy that is counted, as in the 2s bands of N, O and F, is left out, so its count can be short. That limit may run through a band here, so the marks and centres of N 2p may depend on it.", "The remaining notes are on the crystal's structure and ground state.", "Its volume ends 6% smaller than in the measured structure from which it began. The calculation leaves out thermal and zero-point expansion."]}, "run_times": {"this_property": ["Our DFT code, r²SCAN+rVV10 single point with density of states (50 atoms, 36 k-points, 7×7×7 k-mesh for the density of states): 77 s on 16 vCPUs (AMD EPYC)."]}}